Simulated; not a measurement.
{"formula": "CsCuZnF6", "space_group": "P312", "property": "effective masses", "method": {"name": "r²SCAN without spin–orbit coupling or phonons, as the bare bands' conductivity masses, averaged over each edge's carriers at 300 K", "program": "The DFT code and BoltzTraP2 26.3.1"}, "notes": ["A carrier's mass is the harmonic mean over directions.", "The distance to the next band is the least at one k-point, among the states within 0.1 eV of the edge.", "The masses are averaged over magnetic domains.", "The moments are held in their order, which a real crystal may have lost at 300 K. Another order, even of nearly the same energy, can halve or double a heavy mass.", "Values are capped at 50 mₑ. A heavier mass is only rough, and the interpolation's noise can make it far too light.", "The remaining notes are on the crystal's structure and ground state.", "r²SCAN can choose the wrong magnetic order, or give one to a crystal that really has none."], "caution": "Some of these results are doubtful; see the notes after them.", "structure": {"cell": {"a": 5.251, "c": 6.546}, "sites": [["Cs", "1a", 0, 0, 0], ["Cu", "1d", "1/3", "2/3", 0.5], ["Zn", "1f", "2/3", "1/3", 0.5], ["F", "6l", 0.0192, 0.3886, 0.6644]], "relaxed_in": "r²SCAN", "starting_structure": "a calculated one from the Alexandria database"}, "values": {"electron_mass_mₑ": "over 50", "electron_masses_by_direction_mₑ": {"in the ab plane": "over 50", "along c": "over 50"}, "electron_density_of_states_mass_mₑ": 26, "effective_density_of_conduction_states_at_300_K_per_cm3": 3.3e+21, "distance_to_the_next_conduction_band_of_its_spin_eV": 0.03, "hole_mass_mₑ": 47, "hole_masses_by_direction_mₑ": {"in the ab plane": 37, "along c": "over 50"}, "hole_density_of_states_mass_mₑ": 24, "effective_density_of_valence_states_at_300_K_per_cm3": 3e+21, "distance_to_the_next_valence_band_of_its_spin_eV": 0.0}, "ground_state": {"method": "r²SCAN", "program": "dft", "energy_above_hull_meV_per_atom": 38, "magnetic_order": "antiferromagnetic"}, "notes_on_the_results": {"notes": ["Electrons: 56 mₑ in the ab plane and 120 along c, with a harmonic mean of 67. Their density-of-states mass, with all bands and valleys, is 25.9 mₑ. At the edge's own wavevector, the next band of its spin lies 0.09 eV higher. Among the states within 0.1 eV of the edge, that vertical distance falls to about 0.03 eV.", "Holes: 37.3 mₑ in the ab plane and 99 along c, with a harmonic mean of 47.1. Their density-of-states mass, with all bands and valleys, is 24.4 mₑ. At the edge's own wavevector, the next band of its spin lies 0.06 eV lower. Among the states within 0.1 eV of the edge, that vertical distance falls to zero.", "The gap of these bands, 1.91 eV, is well under HSE06's, 3.78, but HSE06 can overstate the gaps of such compounds, so either may be the nearer.", "The magnetic cell is twice as large as the crystal's primitive cell. That folds the bands, so the next band can be the same one, brought from another wavevector.", "The remaining notes are on the crystal's structure and ground state.", "The crystal lies 38 meV per atom above another structure of this formula, one from our own calculations in space group Imma.", "Without a U, the gap in r²SCAN of a compound with moments on an open d shell can be several times too narrow."], "on_the_method": {"known_error": "We have no test on magnets or on bands as narrow as its electrons' and holes', whose masses depend strongly on the functional, and whose real carriers often hop as small polarons."}}, "run_times": {"this_property": ["r²SCAN single point with band energies, 5 runs (18 atoms, 162 k-points, spin-polarised): from 12 s (bands at 1 k-point) to 3.0 min (bands at 320 k-points) on 16 vCPUs, summing to 5.2 min.", "BoltzTraP2, band interpolation and Boltzmann transport (18 atoms, 16 bands, 94 irreducible k-points): 5 s on 4 vCPUs (Intel Xeon).", "Together these used 83 vCPU-minutes."]}}